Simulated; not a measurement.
{"formula": "Ba3Sb2", "space_group": "I-42d", "property": "relaxed structure and formation energy", "method": {"name": "r²SCAN+rVV10", "program": "dft"}, "notes": ["A learned potential took the relaxation's first steps, and DFT finished it. No distortion of lower symmetry was looked for, except any that an order of spins or orbitals brings, so the crystal may be unstable against one.", "The values with spin–orbit coupling rest on a further run, with no atom moved. All the others leave it out.", "The hull is built from a list of measured and predicted phases of these elements, in the same method. Most of those were relaxed by a learned potential and then loosely by DFT, which in a few left the potential's cell as it was.", "A label such as Ba1 counts that element's sites, in the structure's order.", "The formation energy is relative to bcc Ba and rhombohedral Sb.", "Its band edges weren't searched for again with spin–orbit coupling, so its gap with that may be too wide. Its two gaps alone don't show whether spin–orbit coupling has inverted the bands.", "With spin–orbit coupling a gap in r²SCAN+rVV10 is usually too narrow, unless the bands are inverted, so it needn't be nearer the real one than the gap without."], "caution": "Some of these results are doubtful; see the notes after them.", "structure": {"cell": {"a": 10.502, "c": 31.499}, "sites": [["Ba", "16e", 0.0685, 0.1814, 0.0663], ["Ba", "16e", 0.0729, 0.1866, 0.3921], ["Ba", "16e", 0.0841, 0.1584, 0.7326], ["Sb", "8c", 0, 0, 0.1654], ["Sb", "8d", 0.3794, 0.25, 0.125], ["Sb", "16e", 0.1403, 0.2425, 0.2885]], "relaxed_in": "r²SCAN+rVV10", "before_relaxation": {"source": "a guess, made by putting other elements into another crystal's structure, and relaxing or resizing it with learned potentials", "space_group": "I-42d", "cell": {"a": 10.539, "c": 31.682}, "sites": [["Ba", "16e", 0.068, 0.1824, 0.0661], ["Ba", "16e", 0.072, 0.1868, 0.392], ["Ba", "16e", 0.0833, 0.1598, 0.7323], ["Sb", "8c", 0, 0, 0.1655], ["Sb", "8d", 0.3784, 0.25, 0.125], ["Sb", "16e", 0.1394, 0.2419, 0.2886]]}}, "values": {"formation_energy_eV_per_atom": -1.297, "energy_above_hull_meV_per_atom": 0, "cohesive_energy_eV_per_atom": 3.75, "band_gap_eV": 0.31, "density_g_per_cm3": 5.01, "volume_Å3_per_atom": 43.43, "magnetic_order": "none", "formation_energy_with_spin_orbit_eV_per_atom": -1.3, "band_gap_with_spin_orbit_eV": 0.2, "dimensions_of_bonding": 3, "is_polar": false, "nearest_neighbours_Å": {"Ba–Sb": 3.39}, "neighbours": {"Ba1": "6 Sb at 3.47 to 4.01 Å and 3 Ba (2 at 3.97 and 1 at 4.07 Å)", "Ba2": "5 Sb at 3.39 to 3.77 Å and 3 Ba (1 at 3.87, 1 at 4.21 and 1 at 4.27 Å)", "Ba3": "5 Sb at 3.50 to 3.72 Å and 4 Ba at 3.77 to 4.32 Å", "Sb1": "8 Ba at 3.46 to 3.73 Å", "Sb2": "8 Ba at 3.50 to 3.82 Å", "Sb3": "8 Ba at 3.39 to 4.01 Å"}, "lowest_mixture_of_other_formulas": [{"formula": "Ba5Sb3", "space_group": "P6_3/mcm", "share_of_atoms": 0.64, "formation_energy_eV_per_atom": -1.262, "structure_is_from": "the Materials Project"}, {"formula": "Ba5Sb4", "space_group": "Cmce", "share_of_atoms": 0.36, "formation_energy_eV_per_atom": -1.316, "structure_is_from": "the Materials Project"}], "energy_above_that_mixture_meV_per_atom": -16}, "measured": ["Measured on Ba3Sb2 (phase not stated): formation enthalpy -733 kJ/mol, or -1.52 eV/atom.", "Measured on Ba3Sb2 (phase not stated): formation enthalpy -733 kJ/mol.", "Measured on Ba3Sb2 (phase not stated): formation enthalpy -175 kcal/mol (298 K)."], "notes_on_the_results": {"notes": ["Another structure of this formula, one from our own calculations in space group Pnma, lies 2 meV per atom below the crystal, which counts as a tie, and has nearly the same volume.", "The relaxed crystal is itself among the listed phases, one built by analogy with a form of Ba₃P₂.", "No moments survive from a start with parallel spins.", "Whether the band gap is direct is left open, since the calculated cell is nearly 3 copies of a smaller one, whose bands it folds together.", "In r²SCAN+rVV10, a gap as narrow as this crystal's is often half the real one, or less."], "on_the_method": {"known_error": "On compounds with a large volume per atom in our tests, it missed measured formation enthalpies by 0.06 eV per atom and volumes by 1.7% on average. Its competing phases and elements may have used any of our builds. Put on one zero, their energies agreed within 0.13 meV per atom in nine of ten, but about one magnetic run in fifty ended in another state."}}, "run_times": {"relaxation_and_ground_state": ["The learned potential PET-MAD, first guess at the structure, which DFT may not use (40 atoms): 12 s on 4 vCPUs (AMD EPYC).", "r²SCAN+rVV10 single point, 4 runs (40 atoms, 9 k-points): from 12 s (light settings) to 30 s (spin-polarised) on 16 vCPUs, summing to 73 s.", "r²SCAN+rVV10 relaxation, 2 runs (40 atoms): 39 s (32 k-points, 2 steps) and 55 s (16 k-points, 6 steps) on 16 vCPUs (AMD EPYC).", "r²SCAN+rVV10 single point with band energies, 2 runs (40 atoms, 3×3×3 k-mesh): 35 s (bands at 3 k-points) and 2.0 min (bands at 31 k-points) on 16 vCPUs (Intel Xeon).", "r²SCAN+rVV10+SOC single point with band energies (40 atoms, 9 k-points, bands at 7 k-points): 6.3 min on 16 vCPUs (Intel Xeon).", "Together these used 3.1 vCPU-hours."]}}